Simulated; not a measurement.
{"material": "Pt(111) on Li₂O(110) (antifluorite structure)", "family": "metal films on oxides and halides", "design": {"metal": "Pt(111)", "substrate": "Li2O(110)"}, "interface": "Pt(111) on Li₂O(110) (antifluorite structure)", "metal_structure": "fcc", "model": "A clean film on a clean face, at 0 K. It is strained to a common cell with at least six of its atoms to a layer, and never to a smaller one or a multiple of that, even where the two lattices match, so it usually meets the face at many different sites. The work of adhesion is the work to part them, or twice the metal's surface energy if that is less. The contact angle follows from it by the Young–Dupré equation.", "method": "r²SCAN+rVV10 with PAW at 450 eV, in the DFT code. The learned potential PET-MAD searched for the face's reconstruction and the film's placing, and DFT relaxed the lowest that it found, with the ceramic's lower half held and the film's outer layers rigid. There is no dipole correction. Each material's crystal and surface energy, and an insulator's band edges, were calculated once beforehand, and aren't among this design's timed runs.", "check_against_measurements": {"summary": "The work of adhesion was compared with published wetting, mostly read at second hand (Harding 1970, Ogino 1973, Li 1992, Gladkikh 2015, and others). Nearly all is of liquid drops, whose works were divided by 0.78, the median ratio of the liquids' measured tensions to the calculated surface energies. On 46 pairs, changes were 0.73 J/m² off, against 0.84 for predicting none, but changes of substrate alone were no better than predicting none, and Fe, Co and Ni on silica came out about 1 J/m² too low. So the least change is supported only for a change of metal. A single contact angle, fitted to all pairs, does better, at 0.60. Pairs that reacted in the laboratory were left out, though some are allowed here, such as Ti on MgO. The angle was not scored, and the height and the barrier are unchecked. Three pairs that were found later, on Y₂O₃ and BaTiO₃, were missed by 0.4 to 0.6 J/m², and leave those figures nearly as they are. Only 16 of the listed crystals were compared, so the rest are unchecked, as are films of Sb, Bi and compounds.", "properties": {"work of adhesion": {"bar": "missed, with an error in a change of 0.73 J/m² where at most 0.45 was allowed, and 73% of signs right where 80% were needed", "least_change_taken_as_resolved": "0.8 J/m²"}}, "failed": {"a work of adhesion's change between two substrates": "an error in a change of 0.68 J/m², against a bar of 0.45 and 0.60 for predicting no change"}}, "known_limit": "The work to part is the strained film's, while the metal's surface energy is the unstrained one. The contact angle, the cap on the work of adhesion and any interface energy therefore mix the two, and may be biased where the strain changes the film's area by over 5%, as it does in this cell. The size of that bias wasn't calculated.", "work_of_adhesion_J_per_m2": 1.29, "work_to_part_J_per_m2": 1.29, "work_to_part_before_sides_relax_J_per_m2": 1.7, "work_to_part_by_PET_MAD_J_per_m2": 0.96, "given_back_as_sides_relax_J_per_m2": {"film": 0.24, "ceramic": 0.17}, "contact_angle_degrees": 113, "metal_surface_energy_J_per_m2": 2.1, "ceramic_surface_energy_mean_of_both_faces_J_per_m2": 1.21, "first_layer_above_highest_ceramic_atom_angstrom": 2.3, "first_layer_to_nearest_ceramic_atom": {"Pt–Li": {"least_angstrom": 2.48, "mean_angstrom": 2.65, "film_atoms": 12, "film_atoms_near_the_least": 11, "near_means_within_angstrom": 0.35}, "Pt–O": {"least_angstrom": 2.15, "mean_angstrom": 2.98, "film_atoms": 12, "film_atoms_near_the_least": 3, "near_means_within_angstrom": 0.35}}, "in_the_top_angstrom_of_a_cell_of_the_bare_face": "2 Li and 1 O", "area_angstrom2": 73.6, "film_principal_strains": [-0.0316, -0.0512], "angle_as_laid_between_film_shortest_in_plane_bond_and_face_shortest_repeat_degrees": 25.2, "k_mesh": [4, 3, 1], "electron_barrier_with_HSE06_edges_eV": 4.27, "ceramic_HSE06_gap_on_its_mesh_eV": 6.67, "barrier_range_over_the_middle_atoms_eV": 0.32, "barrier_definition": "The bulk's HSE06 conduction edge, lined up on the electrostatic potential at the slab's middle atoms, less the slab's r²SCAN+rVV10 Fermi level. The range is the span of those atoms' line-ups. That span is between single sites of a thin, relaxed slab, and isn't the mean's error. In 173 test designs the innermost atoms alone moved the mean by at most about 0.25 eV.", "bulk_HSE06_and_r2SCAN_edges_seconds_on_16_CPUs": 6, "structure_relaxed_by_PET_MAD": {"cell_angstrom": [[-6.452, 4.562, 0.0], [-3.226, -9.124, 0.0], [0.0, 0.0, 28.738]], "elements": ["Li", "Li", "Li", "Li", "Li", "Li", "Li", "Li", "Li", "Li", "O", "O", "O", "O", "O", "Li", "Li", "Li", "Li", "Li", "O", "O", "O", "O", "O", "Li", "Li", "Li", "Li", "Li", "Li", "Li", "Li", "Li", "Li", "Li", "Li", "Li", "Li", "Li", "O", "O", "O", "O", "O", "Li", "Li", "Li", "Li", "Li", "Li", "Li", "Li", "Li", "Li", "O", "O", "O", "O", "O", "Li", "Li", "Li", "Li", "Li", "Li", "Li", "Li", "Li", "Li", "O", "O", "O", "O", "O", "Li", "Li", "Li", "Li", "Li", "O", "O", "O", "O", "O", "Li", "Li", "Li", "Li", "Li", "Pt", "Pt", "Pt", "Pt", "Pt", "Pt", "Pt", "Pt", "Pt", "Pt", "Pt", "Pt", "Pt", "Pt", "Pt", "Pt", "Pt", "Pt", "Pt", "Pt", "Pt", "Pt", "Pt", "Pt", "Pt", "Pt", "Pt", "Pt", "Pt", "Pt", "Pt", "Pt", "Pt", "Pt", "Pt", "Pt", "Pt", "Pt", "Pt", "Pt", "Pt", "Pt", "Pt", "Pt", "Pt", "Pt", "Pt", "Pt"], "positions_angstrom": [[-4.838, -3.535, 5.5], [-4.838, 1.026, 5.5], [-1.612, -3.535, 5.5], [-1.612, 1.026, 5.5], [-8.064, -3.535, 5.5], [-4.839, -1.032, 5.501], [-8.065, -5.594, 5.501], [-1.613, -1.032, 5.501], [-4.839, -5.594, 5.501], [-8.065, -1.032, 5.501], [-6.45, -4.565, 5.582], [-6.45, -0.003, 5.582], [-3.225, -4.565, 5.582], [-3.225, -0.003, 5.582], [-6.45, 4.559, 5.582], [-6.452, -1.145, 7.095], [-6.452, 3.417, 7.095], [-3.227, -1.145, 7.095], [-6.452, -5.706, 7.095], [-3.227, -5.706, 7.095], [-4.839, -2.283, 7.055], [-4.839, 2.279, 7.055], [-1.613, -2.283, 7.055], [-4.839, -6.845, 7.055], [-8.064, -2.283, 7.055], [-6.451, -3.422, 7.096], [-6.451, 1.14, 7.096], [-3.225, -3.422, 7.096], [-3.225, 1.14, 7.096], [-3.225, -7.984, 7.096], [-4.839, -3.421, 8.714], [-4.839, 1.14, 8.714], [-1.613, -3.421, 8.714], [-1.613, 1.14, 8.714], [-8.064, -3.421, 8.714], [-4.839, -1.14, 8.714], [-4.839, 3.421, 8.714], [-1.613, -1.14, 8.714], [-4.839, -5.702, 8.714], [-8.064, -1.14, 8.714], [-6.452, -4.562, 8.714], [-6.452, -0.0, 8.714], [-3.226, -4.562, 8.714], [-3.226, -0.0, 8.714], [0.0, 0.0, 8.714], [-6.449, -1.139, 10.346], [-6.45, 3.422, 10.321], [-3.238, -1.137, 10.329], [-6.451, -5.703, 10.319], [-3.21, -5.706, 10.309], [-6.448, -3.42, 10.327], [-6.446, 1.143, 10.325], [-3.204, -3.418, 10.313], [-3.24, 1.143, 10.327], [-3.23, -7.984, 10.317], [-4.83, -2.279, 10.35], [-4.84, 2.277, 10.35], [-1.61, -2.286, 10.296], [-4.834, -6.845, 10.28], [-8.061, -2.276, 10.343], [-4.778, -3.452, 11.906], [-4.845, 1.134, 11.985], [-1.592, -3.431, 11.922], [-4.853, -8.003, 11.893], [-8.085, -3.467, 11.934], [-4.844, -1.104, 11.98], [-8.081, -5.666, 11.948], [-1.617, -1.134, 11.897], [-4.794, -5.712, 11.871], [-8.078, -1.138, 11.971], [-6.42, -4.553, 11.93], [-6.45, -0.014, 12.024], [-3.206, -4.564, 11.99], [-3.248, 0.003, 11.992], [-9.682, -4.565, 11.949], [-6.5, -1.183, 13.654], [-6.566, 3.403, 13.594], [-3.156, -1.183, 13.603], [-6.335, -5.748, 13.479], [-3.326, -5.756, 13.672], [-4.848, -2.244, 13.549], [-4.83, 2.371, 13.534], [-1.603, -2.274, 13.38], [-4.838, -6.848, 13.334], [-8.025, -2.407, 13.527], [-6.351, -3.413, 13.446], [-6.499, 1.217, 13.664], [-3.139, -3.355, 13.6], [-3.172, 1.215, 13.628], [-3.323, -7.931, 13.584], [-8.192, -8.676, 16.09], [-10.369, -7.156, 16.181], [-10.595, -9.826, 16.189], [-10.958, -12.406, 15.502], [-7.942, -6.036, 15.557], [-12.479, -5.602, 16.217], [-12.746, -8.312, 16.156], [-13.056, -10.946, 16.274], [-10.082, -4.484, 16.058], [-8.376, -11.352, 15.693], [-15.182, -9.43, 15.866], [-12.225, -2.949, 16.212], [-7.696, -7.232, 18.508], [-9.832, -5.743, 18.581], [-10.097, -8.41, 18.586], [-10.396, -11.136, 18.592], [-10.728, -13.717, 17.78], [-12.011, -4.215, 18.619], [-12.278, -6.902, 18.626], [-12.548, -9.565, 18.63], [-12.797, -12.244, 18.628], [-14.436, -5.394, 18.525], [-14.719, -7.994, 18.28], [-15.015, -10.623, 18.595], [-7.116, -5.927, 20.972], [-9.267, -4.406, 20.972], [-9.535, -7.067, 20.972], [-9.804, -9.728, 20.972], [-10.073, -12.389, 20.972], [-11.417, -2.885, 20.972], [-11.686, -5.546, 20.972], [-11.955, -8.208, 20.972], [-12.224, -10.869, 20.972], [-13.836, -4.026, 20.972], [-14.105, -6.687, 20.972], [-14.374, -9.348, 20.972], [-8.908, -8.461, 23.238], [-11.059, -6.94, 23.238], [-11.328, -9.602, 23.238], [-11.596, -12.263, 23.238], [-8.639, -5.8, 23.238], [-13.209, -5.42, 23.238], [-13.478, -8.081, 23.238], [-13.747, -10.742, 23.238], [-10.79, -4.279, 23.238], [-9.177, -11.122, 23.238], [-15.897, -9.221, 23.238], [-12.94, -2.759, 23.238]]}, "structure_relaxed_by_DFT": {"cell_angstrom": [[-6.452, 4.562, 0.0], [-3.226, -9.124, 0.0], [0.0, 0.0, 28.738]], "elements": ["Li", "Li", "Li", "Li", "Li", "Li", "Li", "Li", "Li", "Li", "O", "O", "O", "O", "O", "Li", "Li", "Li", "Li", "Li", "O", "O", "O", "O", "O", "Li", "Li", "Li", "Li", "Li", "Li", "Li", "Li", "Li", "Li", "Li", "Li", "Li", "Li", "Li", "O", "O", "O", "O", "O", "Li", "Li", "Li", "Li", "Li", "Li", "Li", "Li", "Li", "Li", "O", "O", "O", "O", "O", "Li", "Li", "Li", "Li", "Li", "Li", "Li", "Li", "Li", "Li", "O", "O", "O", "O", "O", "Li", "Li", "Li", "Li", "Li", "O", "O", "O", "O", "O", "Li", "Li", "Li", "Li", "Li", "Pt", "Pt", "Pt", "Pt", "Pt", "Pt", "Pt", "Pt", "Pt", "Pt", "Pt", "Pt", "Pt", "Pt", "Pt", "Pt", "Pt", "Pt", "Pt", "Pt", "Pt", "Pt", "Pt", "Pt", "Pt", "Pt", "Pt", "Pt", "Pt", "Pt", "Pt", "Pt", "Pt", "Pt", "Pt", "Pt", "Pt", "Pt", "Pt", "Pt", "Pt", "Pt", "Pt", "Pt", "Pt", "Pt", "Pt", "Pt"], "positions_angstrom": [[-4.838, -3.535, 5.5], [-4.838, 1.026, 5.5], [-1.612, -3.535, 5.5], [-1.612, 1.026, 5.5], [-8.064, -3.535, 5.5], [-4.839, -1.032, 5.501], [-8.065, -5.594, 5.501], [-1.613, -1.032, 5.501], [-4.839, -5.594, 5.501], [-8.065, -1.032, 5.501], [-6.45, -4.565, 5.582], [-6.45, -0.003, 5.582], [-3.225, -4.565, 5.582], [-3.225, -0.003, 5.582], [-6.45, 4.559, 5.582], [-6.452, -1.145, 7.095], [-6.452, 3.417, 7.095], [-3.227, -1.145, 7.095], [-6.452, -5.706, 7.095], [-3.227, -5.706, 7.095], [-4.839, -2.283, 7.055], [-4.839, 2.279, 7.055], [-1.613, -2.283, 7.055], [-4.839, -6.845, 7.055], [-8.064, -2.283, 7.055], [-6.451, -3.422, 7.096], [-6.451, 1.14, 7.096], [-3.225, -3.422, 7.096], [-3.225, 1.14, 7.096], [-3.225, -7.984, 7.096], [-4.839, -3.421, 8.714], [-4.839, 1.14, 8.714], [-1.613, -3.421, 8.714], [-1.613, 1.14, 8.714], [-8.064, -3.421, 8.714], [-4.839, -1.14, 8.714], [-4.839, 3.421, 8.714], [-1.613, -1.14, 8.714], [-4.839, -5.702, 8.714], [-8.064, -1.14, 8.714], [-6.452, -4.562, 8.714], [-6.452, 0.0, 8.714], [-3.226, -4.562, 8.714], [-3.226, 0.0, 8.714], [0.0, 0.0, 8.714], [-6.453, -1.142, 10.349], [-6.454, 3.42, 10.32], [-3.238, -1.14, 10.331], [-6.449, -5.704, 10.316], [-3.209, -5.706, 10.312], [-6.446, -3.419, 10.328], [-6.446, 1.143, 10.33], [-3.205, -3.418, 10.319], [-3.238, 1.144, 10.322], [-3.229, -7.982, 10.316], [-4.832, -2.277, 10.348], [-4.841, 2.278, 10.345], [-1.612, -2.286, 10.306], [-4.836, -6.844, 10.279], [-8.064, -2.276, 10.345], [-4.789, -3.441, 11.916], [-4.837, 1.14, 11.973], [-1.588, -3.44, 11.93], [-4.854, -8.003, 11.882], [-8.082, -3.463, 11.93], [-4.846, -1.102, 11.98], [-8.075, -5.66, 11.934], [-1.62, -1.136, 11.902], [-4.801, -5.705, 11.865], [-8.085, -1.143, 11.979], [-6.425, -4.552, 11.928], [-6.452, -0.011, 12.026], [-3.208, -4.559, 11.996], [-3.246, -0.001, 11.996], [-9.687, -4.564, 11.945], [-6.501, -1.176, 13.644], [-6.554, 3.417, 13.564], [-3.163, -1.19, 13.617], [-6.346, -5.758, 13.48], [-3.331, -5.739, 13.662], [-4.86, -2.239, 13.538], [-4.836, 2.372, 13.502], [-1.587, -2.283, 13.397], [-4.842, -6.85, 13.314], [-8.039, -2.393, 13.512], [-6.352, -3.422, 13.466], [-6.466, 1.216, 13.64], [-3.151, -3.346, 13.6], [-3.169, 1.2, 13.619], [-3.328, -7.926, 13.572], [-8.297, -8.619, 16.083], [-10.472, -7.104, 16.053], [-10.688, -9.8, 16.164], [-11.019, -12.376, 15.475], [-8.013, -5.999, 15.518], [-12.581, -5.546, 16.192], [-12.837, -8.283, 16.122], [-13.139, -10.921, 16.235], [-10.169, -4.447, 16.037], [-8.461, -11.308, 15.72], [-15.248, -9.393, 15.822], [-12.32, -2.903, 16.156], [-7.731, -7.187, 18.464], [-9.888, -5.743, 18.473], [-10.127, -8.397, 18.47], [-10.431, -11.148, 18.522], [-10.766, -13.695, 17.71], [-12.05, -4.198, 18.547], [-12.312, -6.906, 18.537], [-12.571, -9.566, 18.551], [-12.833, -12.25, 18.548], [-14.476, -5.394, 18.456], [-14.746, -8.005, 18.269], [-15.041, -10.61, 18.51], [-7.095, -5.948, 20.868], [-9.245, -4.427, 20.868], [-9.514, -7.088, 20.868], [-9.783, -9.749, 20.868], [-10.052, -12.41, 20.868], [-11.396, -2.906, 20.868], [-11.664, -5.567, 20.868], [-11.933, -8.228, 20.868], [-12.202, -10.89, 20.868], [-13.815, -4.047, 20.868], [-14.084, -6.708, 20.868], [-14.353, -9.369, 20.868], [-8.887, -8.482, 23.134], [-11.037, -6.961, 23.134], [-11.306, -9.622, 23.134], [-11.575, -12.284, 23.134], [-8.618, -5.821, 23.134], [-13.188, -5.441, 23.134], [-13.456, -8.102, 23.134], [-13.725, -10.763, 23.134], [-10.768, -4.3, 23.134], [-9.156, -11.143, 23.134], [-15.876, -9.242, 23.134], [-12.919, -2.78, 23.134]]}, "run_times": ["search of a film's placings with PET-MAD (138 atoms): 160 s on 16 vCPUs (AMD EPYC).", "r²SCAN+rVV10 relaxation of a slab, 5 runs (48 to 138 atoms): 74 to 434 s each on 16 vCPUs (AMD EPYC, Intel Xeon).", "r²SCAN+rVV10 levels of a slab (138 atoms): 134 s on 16 vCPUs (Intel Xeon)."]}